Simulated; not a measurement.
{"formula": "ScTaNi4Al2", "space_group": "P4/mmm", "property": "optical response and colour of a metal", "method": {"name": "r²SCAN", "program": "dft", "known_error": "In our tests on 21 metals, its reflectance near 633 nm missed the measured one by 4 percentage points in the median, but by 19 to 28 in copper, TiN and AuAl₂, and in an earlier test by 38 in VN."}, "notes": ["The spectrum is that of independent particles, without local fields or spin–orbit coupling. The free electrons' damping isn't calculated, but taken as 0.1 eV. The transitions between bands are smeared by 0.1 eV, and their lifetimes, which would smooth peaks and dips, are left out.", "A reflectance is a flat surface's at normal incidence, and the colour is that of its mirror reflection in daylight. They and ε are means over polarisations. The film is free-standing and has that mean ε, and the sunlight is AM1.5G. The sphere is far smaller than the wavelength, and a value for a range is a mean over photon energy. The dip is the lowest clear local minimum from 390 to 750 nm, and its place is only rough.", "The lowest plasmon is taken as the first energy at which ε₁ rises through zero with an ε₂ under 2, or under 5 if that zero is sharp. The strongest peak of energy loss can lie far higher. Over 8 eV ε₁ often grazes zero, so the plasmon can be many eV wide, and another zero could have counted. Its energy hasn't been tested against measurement."], "structure": {"cell": {"a": 4.24, "c": 5.954}, "sites": [["Sc", "1a", 0, 0, 0], ["Ta", "1d", 0.5, 0.5, 0.5], ["Ni", "4i", 0, 0.5, 0.2671], ["Al", "1b", 0, 0, 0.5], ["Al", "1c", 0.5, 0.5, 0]], "relaxed_in": "r²SCAN", "starting_structure": "a guess, made by putting other elements into another crystal's structure, and relaxing or resizing it with learned potentials"}, "values": {"unscreened_plasma_energy_of_free_electrons_eV": 4.17, "polarisation_of_plasmon_and_onset": "none, as they are those of the mean ε", "lowest_plasmon_eV": 16.05, "interband_onset_eV": null, "reflectance_percent": {"450 nm": 45, "550 nm": 45, "633 nm": 39, "650 nm": 37}, "permittivity_at_633_nm": {"ε1": 7.8, "ε2": 12}, "dip_in_reflectance": {"wavelength_nm": 670, "reflectance_percent": 37}, "interband_ε2": {"0.5 eV": 56, "0.75 eV": 40, "1 eV": 28, "1.25 eV": 17, "1.5 eV": 12, "2 eV": 12, "3 eV": 13, "5 eV": 12}, "colour_CIELAB": {"L*": 72, "a*": -4, "b*": -1, "C*": 4}, "sunlight_absorbed_by_an_opaque_piece_percent": 48, "daylight_through_a_10_nm_film_percent": 29, "width_of_hyperbolic_range_eV": 0.0, "absorption_of_a_small_sphere_in_water_um2_per_um3": {"400 to 700 nm": 13, "700 to 1350 nm": 8.7}, "mean_interband_ε2_from_800_to_2500_nm": 28}, "ground_state": {"method": "r²SCAN", "program": "dft", "energy_above_hull_meV_per_atom": 0, "magnetic_order": "none"}, "notes_on_the_results": {"notes": ["The free electrons' plasma energy is 4.17 eV (4.1 across c and 4.2 along c). The mean ε₁ first rises through zero at 1.60 eV, but with an ε₂ of 12 that is too damped to count as a plasmon. The lowest zero that is sharp, or has little loss, is the plasmon at 16.05 eV.", "Up to 8 eV, the mean ε₂ of the transitions between bands has local peaks of 16 at 2.3 eV and 17 at 4.0 eV. It is already over 1 at 0.3 eV, the lowest energy that is looked at, so no onset is given. A clear window, in which it stays under 1 just above the plasmon, is looked for only where the plasmon lies under 5 eV.", "Between 0.5 and 5 eV, a small sphere of it in water absorbs with its most prominent peak at 1.65 eV, where its cross-section for each volume is 14 μm² per μm³ and ε is 0.72 + 11i for the polarisation that absorbs most. By 5 eV that cross-section has risen further, to 46. The sphere's plasmon needs ε₁ near −3.5 and a small ε₂.", "From 3.98 eV to 4.30 eV, ε₁ is negative for one polarisation and positive for another, and that is the widest of several such stretches. But to count as hyperbolic it has to be larger in size than ε₂ in both, and no such range is 0.05 eV wide. Within that stretch it comes nearest at 4.08 eV, where ε is 3.0 + 17i across c and −0.81 + 15i along c."]}, "run_times": {"this_property": ["r²SCAN single point with independent-particle optics (8 atoms, 500 k-points, 64 empty bands, k·p interpolation between the k-points): 10 min on 4 vCPUs (AMD EPYC)."]}}